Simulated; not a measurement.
{"formula": "C8H13NO3S", "space_group": "P2_1", "property": "orbital make-up of the electronic states", "method": {"name": "r²SCAN+rVV10, with Löwdin's projections of the states", "program": "our DFT code", "known_error": "In our tests on 61 crystals, our DFT code and VASP agreed within 0.05 eV on a centre and 1 point on a share nine times in ten, but another choice of orbitals often changes a share by 10 to 60% of itself, and typically moves a centre by 0.1 eV, or by 0.3 for an early metal's d and 0.7 for a metal's p."}, "notes": ["Our DFT code projects the states on free atoms' orbitals, made orthogonal by Löwdin's method, and our own script averages over energy, so counts and shares are approximate.", "A shell's centre is the mean energy of the middle 80% of its filled states, over all its element's atoms, and its marks are the means around their 10% and 90% points. Its count includes its share of the bonds, so a formally empty shell has one too.", "Energies are from the valence-band top, and states are counted down to −12 eV. A shell may have gaps between its marks, so its centre is a mean and needn't be a level. Weight in a distant band can pull a mark far out, and the centre too.", "The shares of the highest filled and the lowest empty state are means over any states that are degenerate with them. Those within 0.3 eV can differ, since a flatter band nearby can outweigh that state.", "The remaining notes are on the crystal's structure and ground state.", "In a crystal of molecules, the gap in r²SCAN+rVV10 was typically 35 to 45% narrower than by G₀W₀ in our tests."], "caution": "Some of these results are doubtful; see the notes after them.", "values": {"filled_shells": {"C 2p": {"electrons_per_atom": 2.9, "centre_eV": -4.49, "lower_mark_eV": -8.7, "upper_mark_eV": -1.7}, "H 1s": {"electrons_per_atom": 0.7, "centre_eV": -4.8, "lower_mark_eV": -9.6, "upper_mark_eV": -1.6}, "O 2p": {"electrons_per_atom": 4.6, "centre_eV": -3.8, "lower_mark_eV": -7.5, "upper_mark_eV": -1.4}, "N 2p": {"electrons_per_atom": 3.7, "centre_eV": -4.25, "lower_mark_eV": -10.5, "upper_mark_eV": -0.1}, "S 3p": {"electrons_per_atom": 1.4, "centre_eV": -7.03, "lower_mark_eV": -10.8, "upper_mark_eV": -3.7}}, "shares_within_0.3_eV_of_the_valence_band_top_percent": {"N 2p": 48, "C 2p": 21, "O 2p": 14, "H 1s": 12, "the rest": 4}, "shares_within_0.3_eV_of_the_conduction_band_bottom_percent": {"H 1s": 33, "C 2p": 17, "O 2p": 4, "S 3p": 3, "N 2p": 1, "the rest": 43}, "shares_of_the_highest_filled_state_percent": {"N 2p": 46, "C 2p": 22, "O 2p": 16, "H 1s": 11, "the rest": 4}, "shares_of_the_lowest_empty_state_percent": {"H 1s": 37, "C 2p": 14, "O 2p": 3, "S 3p": 2, "N 2p": 1, "the rest": 42}}, "structure": {"cell": {"a": 6.084, "b": 8.856, "c": 7.946, "beta": 93.56}, "sites": [["C", "2a", 0.0365, 0, 0.2017], ["C", "2a", 0.035, 0.3698, 0.9196], ["C", "2a", 0.0976, 0.6282, 0.535], ["C", "2a", 0.1587, 0.5404, 0.6953], ["C", "2a", 0.2861, 0.3533, 0.9258], ["C", "2a", 0.3406, 0.6132, 0.8096], ["C", "2a", 0.3554, 0.2973, 0.7551], ["C", "2a", 0.3911, 0.5081, 0.9628], ["H", "2a", 0.0157, 0.8918, 0.9532], ["H", "2a", 0.0424, 0.7638, 0.1236], ["H", "2a", 0.0614, 0.0918, 0.5222], ["H", "2a", 0.0831, 0.1008, 0.1332], ["H", "2a", 0.1034, 0.7496, 0.5512], ["H", "2a", 0.1769, 0.9679, 0.2862], ["H", "2a", 0.2859, 0.7248, 0.8483], ["H", "2a", 0.3056, 0.1802, 0.7314], ["H", "2a", 0.3411, 0.2725, 0.0228], ["H", "2a", 0.3243, 0.5544, 0.0765], ["H", "2a", 0.4311, 0.9959, 0.0109], ["H", "2a", 0.4861, 0.6308, 0.7383], ["H", "2a", 0.4655, 0.8039, 0.2518], ["O", "2a", 0.2465, 0.3273, 0.3192], ["O", "2a", 0.268, 0.5919, 0.4194], ["O", "2a", 0.4123, 0.9252, 0.544], ["N", "2a", 0.2421, 0.396, 0.6271], ["S", "2a", 0.3508, 0.4233, 0.446]], "relaxed_in": "r²SCAN+rVV10", "starting_structure": "a measured one from the Crystallography Open Database"}, "ground_state": {"method": "r²SCAN+rVV10", "program": "our DFT code", "energy_above_hull_meV_per_atom": 196, "magnetic_order": "none"}, "notes_on_the_results": {"notes": ["What a shell has below the lowest energy that is counted, as in the 2s bands of N, O and F, is left out, so its count can be short. That limit may run through a band here, so the marks and centres of N 2p and S 3p may depend on it.", "The rest of the states lies in shells that aren't named, such as most elements' outer s, or in no orbital, as between the atoms. At the conduction-band bottom it is so large that the named shells are a poor description.", "The remaining notes are on the crystal's structure and ground state.", "Its volume ends 5% smaller than in the measured structure from which it began. The calculation leaves out thermal and zero-point expansion."]}, "run_times": {"this_property": ["Our DFT code, r²SCAN+rVV10 single point with density of states (52 atoms, 48 k-points, 441-point k-mesh for the density of states): 92 s on 16 vCPUs (AMD EPYC)."]}}